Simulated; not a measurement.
{"formula": "UVB4", "space_group": "Pbam", "property": "altermagnetism and spin splitting", "method": {"name": "r²SCAN", "program": "dft", "known_error": "Its classing of a given order agreed with a second analysis for all 137 antiferromagnets in our tests, so it is as sure as the calculated order and structure."}, "notes": ["The values leave out spin–orbit coupling.", "The remaining notes are on the crystal's structure and ground state.", "A real form can lie above another if it is made at high pressure or temperature. DFT can also misrank two forms, as r²SCAN puts rutile above anatase, and hcp Co above bcc.", "A partly filled 5f shell has several states in r²SCAN, and a calculation can end in one that is up to 0.1 eV per atom above the lowest, with another gap and another ranking of the magnetic orders. In our tests, r²SCAN's volumes for metals with moments on uranium ran from 4% too small to 7% too large.", "The moments on uranium are the spins alone, without the orbital moment, which opposes the spin and is usually as large or larger. The real moments on uranium, and their order, may be quite different, and in many such metals they vanish.", "DFT can miss strong correlation in the 5f bands of uranium, so the real states at the Fermi level may be quite different.", "r²SCAN can give a metal moments that are too large, or that the real one lacks, and can choose the wrong order."], "values": {"is_altermagnet": false, "largest_spin_moment_within_a_sphere_μB": 1.45, "best_other_order_less_best_altermagnet_meV_per_magnetic_atom": -111}, "structure": {"cell": {"a": 5.919, "b": 11.467, "c": 3.554}, "sites": [["U", "4g", 0.1267, 0.1505, 0], ["V", "4g", 0.1268, 0.4151, 0], ["B", "4h", 0.026, 0.692, 0.5], ["B", "4h", 0.1151, 0.5465, 0.5], ["B", "4h", 0.1345, 0.9662, 0.5], ["B", "4h", 0.2166, 0.8131, 0.5]], "relaxed_in": "r²SCAN", "starting_structure": "a calculated one from the Materials Project"}, "ground_state": {"method": "r²SCAN", "program": "dft", "energy_above_hull_meV_per_atom": 36, "magnetic_order": "antiferromagnetic"}, "notes_on_the_results": {"notes": ["In the calculated order, spins are opposed in all of the U–U pairs at 3.55 Å and in all at 3.74 Å. The real crystal's pattern can be another.", "It isn't an altermagnet, since a translation takes one spin's atoms to the other's, which makes the two spins' bands the same at every k-point. Of the orders that were searched, the best altermagnet lies 111 meV per U higher. That compares the best order of each sort on the structure and k-points of the search's rougher runs, and so leaves out what each gains by relaxing.", "The remaining notes are on the crystal's structure and ground state.", "The crystal lies 36 meV per atom above another structure of this formula, one built by analogy with a form of ScVB₄, in space group P6/mmm."]}}